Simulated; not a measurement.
{"formula": "NaCu3MnS4", "space_group": "P-43m", "property": "magnetic ground state among collinear orders", "method": {"name": "r²SCAN", "program": "dft", "known_error": "On metals of V to Ni other than oxides and halides in our tests, it told rightly whether a magnet has a net moment or is an antiferromagnet in 82 of 96, made strong magnets' net moments 14% too large on average, and gave moments to 13 of 22 that have no magnetic order. Its competing phases and elements may have used any of our builds. Put on one zero, their energies agreed within 0.13 meV per atom in nine of ten, but about one magnetic run in fifty ended in another state."}, "notes": ["The moments are spins alone, and a site's is that within a sphere whose radius is about 0.4 of its atom's shortest bond.", "The polarisation is averaged over about 0.1 eV.", "r²SCAN can give a metal moments that are too large, or that the real one lacks, and can choose the wrong order."], "caution": "Some of these results are doubtful; see the notes after them.", "values": {"magnetic_order": "ferromagnetic", "kind_of_order_is_decided_in_this_method": true, "net_moment_μB_per_formula_unit": 3.0, "magnetisation_T": 0.2, "site_moments_μB": {"Cu": -0.09, "Mn": 3.08, "S": -0.04}, "spin_polarisation_at_fermi_level_percent": 100, "whole_band_gap_of_the_insulating_spin_eV": 1.97, "list_of_orders": [{"order": "parallel spins", "energy_meV_per_magnetic_atom": 0}, {"order": "spins opposed in all of the Mn–Mn pairs at 5.57 Å", "energy_meV_per_magnetic_atom": 21}, {"order": "spins opposed in 1/6 of the Mn–Mn pairs at 5.57 Å", "energy_meV_per_magnetic_atom": 40}, {"order": "spins opposed in 1/3 of the Mn–Mn pairs at 5.57 Å", "energy_meV_per_magnetic_atom": 88}]}, "structure": {"cell": {"a": 5.572}, "sites": [["Na", "1a", 0, 0, 0], ["Cu", "3c", 0, 0.5, 0.5], ["Mn", "1b", 0.5, 0.5, 0.5], ["S", "4e", 0.2704, 0.2704, 0.2704]], "relaxed_in": "r²SCAN", "starting_structure": "a calculated one, made by putting other elements into a structure from the Materials Project or the Crystallography Open Database and relaxing it with the learned potential PET-OMat"}, "ground_state": {"method": "r²SCAN", "program": "dft", "energy_above_hull_meV_per_atom": 65}, "notes_on_the_results": {"notes": ["By their coarse meshes of k-points, the list's energies can be several meV off.", "This is the lowest state found from nine collinear starts. The list's distances and energies, per Mn, are from rougher runs with fewer k-points, on the structure relaxed from parallel spins. With the full k-points, and relaxed only where that promised a gain, the best other state lies 23 meV per Mn higher. The list leaves out further states, from +91 up.", "The Mn ions lie on a symmetry axis and, by a rough count from the net moment, may have their d level partly filled. Uniform strains that split it led to no clearly lower state, but no run started from a Jahn–Teller distortion that alternates from ion to ion. So r²SCAN could have missed a gap that needs such a distortion, or an order of the orbitals or charges.", "It is a half-metal, with its gap in the minority spin."]}}